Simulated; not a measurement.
{"formula": "PS3F", "space_group": "Pc", "property": "refractive index and optical absorption", "method": {"name": "r²SCAN+rVV10 by independent particles, moved to HSE06's gap, without excitons, local fields, phonons or spin–orbit coupling", "program": "dft", "known_error": "In our tests on 54 crystals with direct gaps over 1.2 eV, it missed the refractive index measured below the gap by 3% on average, while Abbe numbers were about a quarter too high, and absorption near the edge was often only half the measured."}, "notes": ["Local fields would lower the index and the absorption most for light polarised perpendicular to its chains.", "The onsets share the error of HSE06's gap. In our tests on 150 semiconductors to which it gave 1 to 4 eV, HSE06 missed the measured gap by 0.3 eV on average, and was up to about 1 eV too narrow in ionic ones.", "Coordinates of k are in the reciprocal axes of the conventional cell.", "The remaining notes are on the crystal's structure and ground state.", "The gap in r²SCAN+rVV10 is typically 20 to 30% too narrow, by our tests."], "caution": "The crystal's structure or ground state is in some doubt; see the notes after the results.", "values": {"refractive_index_at_long_wavelengths": 2.09, "electronic_permittivity": 4.35, "refractive_index_at_589_nm": 2.18, "refractive_index_at_589_nm_by_polarisation": {"nearly perpendicular to the ab plane": 2.12, "along b": 2.2, "at 9° from a": 2.2}, "birefringence_at_long_wavelengths": 0.061, "birefringence_at_589_nm": 0.084, "abbe_number": 16, "onset_of_direct_absorption_at_1_per_μm_eV": 3.26, "onset_above_band_gap_eV": 0.13, "onset_of_direct_absorption_at_10_per_μm_eV": 3.93, "direct_absorption_at_589_nm_per_μm": 0, "efficiency_of_an_ideal_solar_cell_0.5_μm_thick_by_direct_absorption_percent": 2.3}, "structure": {"cell": {"a": 6.504, "b": 6.433, "c": 6.952, "beta": 129.59}, "sites": [["P", "2a", 0, 0.1981, 0], ["S", "2a", -0.0834, 0.1189, 0.5126], ["S", "2a", 0.2225, 0.2119, 0.872], ["S", "2a", 0.6892, 0.3665, 0.829], ["F", "2a", 0.2371, 0.2566, 0.2774]], "relaxed_in": "r²SCAN+rVV10", "starting_structure": "a calculated one from the Alexandria database"}, "ground_state": {"method": "r²SCAN+rVV10", "program": "dft", "energy_above_hull_meV_per_atom": 79, "magnetic_order": "none"}, "notes_on_the_results": {"notes": ["Every transition is moved up by 0.81 eV, which makes the least direct gap 3.23 eV, as in HSE06. The band gap in HSE06 is 3.14 eV, and without phonons nothing is absorbed between the two.", "The transition across r²SCAN+rVV10's least direct gap, at a point near k = (0.08, 0, −0.55), is weak: its Kane energy 2|p|²/m is 0.19 eV, as a mean over polarisations. The first transition at that point whose mean Kane energy is 1 eV or more lies 2.12 eV higher.", "Some polarisation reaches 1 per μm at 3.23 eV, and at 3.44 eV all of them do, a spread of 0.21 eV. The first polarisation lies along b and the last at 62° from a, 90° apart.", "Up to 10 eV, the mean ε₂, smoothed by 0.1 eV, has peaks of 3.6 at 4.5 eV, 4.7 at 5.8 eV, 4.6 at 7.4 eV and 6.3 at 8.5 eV.", "Sunlight (AM1.5G) offers 1.2 mA/cm² above the band gap of 3.14 eV, of which a film 500 nm thick on a mirror, with no reflection at its front, absorbs 0.9 by direct transitions. With only the radiative loss of a perfect absorber with that gap, a film's efficiency would be 2.3%.", "The remaining notes are on the crystal's structure and ground state.", "The crystal's relaxation moved far from the starting structure."]}, "run_times": {"this_property": ["HSE06 single point with band energies (10 atoms, 48 k-points, bands at 6 k-points): 16 s on 16 vCPUs (AMD EPYC).", "r²SCAN+rVV10 single point with independent-particle optics (10 atoms, 72 k-points, 36-point k-mesh for the optics, 73 bands, k·p interpolation between the k-points): 36 s on 4 vCPUs (AMD EPYC).", "r²SCAN+rVV10 single point with independent-particle optics (10 atoms, 72 k-points, 1 k-point for the optics, 18 empty bands): 35 s on 4 vCPUs (AMD EPYC).", "Together these used 9.0 vCPU-minutes."]}}